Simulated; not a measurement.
{"formula": "Sr3Ag4Au4", "space_group": "Immm", "property": "relaxed structure and formation energy", "method": {"name": "r²SCAN", "program": "dft", "known_error": "On alloys and other crystals with few anions or none in our tests, it missed measured formation enthalpies by 0.05 eV per atom and volumes by 1.5% on average. Its competing phases and elements may have used any of our builds. Put on one zero, their energies agreed within 0.13 meV per atom in nine of ten, but about one magnetic run in fifty ended in another state."}, "notes": ["A learned potential took the relaxation's first steps, and DFT finished it. No distortion of lower symmetry was looked for, except any that an order of spins or orbitals brings, so the crystal may be unstable against one.", "The values with spin–orbit coupling rest on a further run, with no atom moved. All the others leave it out.", "The hull is built from a list of measured and predicted phases of these elements, in the same method. Most of those were relaxed by a learned potential and then loosely by DFT, which in a few left the potential's cell as it was.", "In our tests the cohesive energies of 22 transition metals missed by 0.4 eV per atom on average, and a compound carries its elements' errors in proportion.", "The states at the Fermi level are averaged over about 0.1 eV.", "A label such as Sr1 counts that element's sites, in the structure's order.", "The formation energy is relative to fcc Sr (ferromagnetic in r²SCAN, unlike the real metal; the moments lower that metal by about 8 meV per Sr atom), fcc Ag and fcc Au.", "Our list of phases has no other structure of this formula, so none was compared."], "values": {"formation_energy_eV_per_atom": -0.492, "energy_above_hull_meV_per_atom": 40, "cohesive_energy_eV_per_atom": 3.27, "band_gap_eV": 0.0, "states_at_fermi_level_per_eV_per_atom": 0.32, "unenhanced_sommerfeld_coefficient_mJ_per_K2_per_mol_of_atoms": 0.75, "density_g_per_cm3": 9.12, "volume_Å3_per_atom": 24.54, "magnetic_order": "none", "formation_energy_with_spin_orbit_eV_per_atom": -0.488, "band_gap_with_spin_orbit_eV": 0.0, "states_at_fermi_level_with_spin_orbit_per_eV_per_atom": 0.32, "dimensions_of_bonding": 3, "is_polar": false, "nearest_neighbours_Å": {"Ag–Au": 2.7, "Sr–Au": 3.28}, "neighbours": {"Sr1": "8 Au at 3.33 Å and 4 Ag at 3.50 Å", "Sr2": "6 Au (4 at 3.28 and 2 at 3.56 Å) and 6 Ag (4 at 3.36 and 2 at 3.57 Å)", "Ag1": "4 Au (2 at 2.81 and 2 at 2.83 Å), 4 Ag at 3.04 Å and 2 Sr at 3.57 Å", "Ag2": "3 Au (1 at 2.70 and 2 at 2.71 Å) and 6 Sr (4 at 3.36 and 2 at 3.50 Å)", "Au1": "2 Ag at 2.71 Å, 1 Au at 2.75 Å and 6 Sr (4 at 3.33 and 2 at 3.56 Å)", "Au2": "5 Ag (1 at 2.70, 2 at 2.81 and 2 at 2.83 Å) and 4 Sr at 3.28 Å"}, "lowest_mixture_of_other_formulas": [{"formula": "Sr2AgAu3", "space_group": "Cm", "share_of_atoms": 0.727, "formation_energy_eV_per_atom": -0.686, "structure_is_by_analogy": true}, {"formula": "SrAg5", "space_group": "P6/mmm", "share_of_atoms": 0.182, "formation_energy_eV_per_atom": -0.181, "structure_is_from": "the Materials Project"}, {"formula": "Ag", "share_of_atoms": 0.091}], "energy_above_that_mixture_meV_per_atom": 40}, "structure": {"cell": {"a": 4.035, "b": 4.528, "c": 29.549}, "sites": [["Sr", "2a", 0, 0, 0], ["Sr", "4j", 0.5, 0, 0.3542], ["Ag", "4i", 0, 0, 0.2544], ["Ag", "4j", 0.5, 0, 0.0969], ["Au", "4i", 0, 0, 0.4534], ["Au", "4j", 0.5, 0, 0.1883]], "relaxed_in": "r²SCAN", "before_relaxation": {"source": "a calculated one from the Alexandria database", "space_group": "Immm", "cell": {"a": 4.111, "b": 4.514, "c": 30.083}, "sites": [["Sr", "2a", 0, 0, 0], ["Sr", "4j", 0.5, 0, 0.3532], ["Ag", "4i", 0, 0, 0.2534], ["Ag", "4j", 0.5, 0, 0.0974], ["Au", "4i", 0, 0, 0.4539], ["Au", "4j", 0.5, 0, 0.1882]]}}, "notes_on_the_results": {"notes": ["No lower state came from starting with parallel spins."]}, "run_times": {"relaxation_and_ground_state": ["The learned potential PET-MAD, first guess at the structure, which DFT may not use (11 atoms): 11 s on 4 vCPUs (AMD EPYC).", "r²SCAN single point, 4 runs (11 atoms): from 19 s (144 k-points, light settings) to 28 s (144 k-points, spin-polarised, light settings) on 4 vCPUs (AMD EPYC), summing to 97 s.", "r²SCAN single point (11 atoms, 392 k-points): 16 s on 16 vCPUs (AMD EPYC).", "r²SCAN relaxation (11 atoms, 144 k-points, 4 steps): 30 s on 16 vCPUs (Intel Xeon).", "r²SCAN single point with band energies (11 atoms, 192 k-points, bands at 171 k-points): 16 s on 16 vCPUs (AMD EPYC).", "r²SCAN single point with density of states (11 atoms, 81 k-points, 648-point k-mesh for the density of states): 16 s on 16 vCPUs (AMD EPYC).", "r²SCAN+SOC single point with density of states (11 atoms, 81 k-points, 648-point k-mesh for the density of states): 40 s on 16 vCPUs (AMD EPYC).", "Together these used 39 vCPU-minutes."]}}